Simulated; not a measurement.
{"step": "Ir(CH2CHCHCH2)(Cp)* + O* → Ir(CH2CHCCH2)(Cp)* + OH*", "covered_by": "O*, 14 in the cell, or 7.7 a nm²", "abbreviations": {"Cp": "cyclopentadienyl, C5H5"}, "face": "Ir(211)", "about": "Part of a network of reactions for the thermal atomic layer deposition of Ir on itself. The slab was cut from the crystal at rev-vdW-DF2's lattice (a = 3.859 Å), and is 8.5 Å thick, with its lowest 50% of atoms held. It has (111) terraces three atoms wide, between (100) steps. In rev-vdW-DF2's tests of this slab with Cl, CO and an adatom, a finer k-mesh than the energies' moved an energy of adsorption by up to 0.008 eV (0.4%), a wider cell (where the site was the same) by 0.009 eV (0.5%), and more held layers by 0.02 eV (1.2%), where the percentages are of those energies' mean size.", "method": "Plane-wave PAW DFT in our DFT code. rev-vdW-DF2 made the structures and vibrations, from starts that learned potentials proposed, and r²SCAN+rVV10, optB88-vdW and RPBE are single points on those structures. optB88-vdW is close kin to rev-vdW-DF2, so their agreement shows little. RPBE has no dispersion, so it binds large fragments too weakly, to the slab and to each other. A star marks what is adsorbed. Energies are electronic, with no zero-point energy unless they say so. PET-MAD ran with D3 dispersion. The slab is Ir120, with its lowest 60 atoms held, in a cell of 1.82 nm² by 27.5 Å, with a dipole correction. Its k-mesh is 2×2 shifted for structures and 2×2 shifted for energies, which are extrapolated from a Gaussian smearing of 0.2 eV. Each energy had a search for lower electronic states. rev-vdW-DF2's also tested for a magnet, and the other methods have spin only where it found one. In a bond or a structure the slab's atoms are marked (s) and the layer's (l), and z is from the slab's highest atom under the layer alone. Atoms count as bonded within 1.22 times the sum of their covalent radii plus 0.1 Å, and hollows of different stacking aren't told apart. Wavenumbers are with the slab held still, so by the reduced mass the stretch of a bond to one of its atoms is too low, by up to about half where that atom is much the lighter. The layer is held still too, so the stretch of a heavy atom's bond to one of its light atoms can be several times too low. The layer's copies are spectators, and whatever the equation names is added to them. Every structure has that same count, which stay whole on the slab but are arranged anew, and its energy is taken against the layer alone, as its own search arranged it, which needn't be the lowest way. What is added can squeeze the spectators into the rest of a small cell, which can cost more than on a wide face at this coverage. Only a metal atom that is added, bare or in a complex, may bond to spectators, and not if one of its ligands is their like. Any other bond to one counts as another species, and so as another step. Whether such a layer would form, or last at a process's temperature, isn't tested here. Each reactant and product is at its lowest found, in a cell of its own with the whole layer. But Ir(CH2CHCHCH2)(Cp)* was sought by landing the free molecule, so a lower form may lie behind a barrier. A path may pass through such a form, and the values still count from the given one.", "the_layer_alone_in_rev-vdW-DF2": {"copies_by_their_bonds": {"O to 2 Ir": 10, "O to 3 Ir": 4}}, "search": "The learned potential PET-MAD began 18 scans and 40 guesses with the bonds half made, tried tops in 112 further arrangements of the spectators, and refined the lowest. A further search put DFT's top on the clean face among the spectators. DFT tried only the lowest few paths, and a lower one may exist. Moves between sites, of the spectators too, are taken to be faster than the step.", "known_errors": ["Against 15 barriers of small molecules on Ru, Rh, Ir and NiAl, derived from measurements (three are those of functionals that match molecular beams, one of them RPBE), the mean absolute error was 0.41 eV (46% of the mean size) in rev-vdW-DF2, 0.50 (55%) in r²SCAN+rVV10, 0.35 (39%) in optB88-vdW and 0.16 (18%) in RPBE. On average rev-vdW-DF2 put the 7 from the gas 0.56 eV (77%) too low, the 5 splittings on the surface 0.29 eV (31%) too low and the 3 recombinations 0.28 eV (22%) too high. In rev-vdW-DF2, 29 differences between them of over 0.2 eV (0.87 on average) were 58% off, and 86% had the right sign. So rev-vdW-DF2 missed our pass mark (0.2 eV and 25%, with differences under 50% off and 85% right in sign). RPBE met it. Trends between faces are barely tested. No measured case had a halogen, a precursor or a large ligand, or was on Mo or a silicide.", "In all 26 whole reactions that were checked against tabulated enthalpies (of metal halides, carbonyls and RuO₄), all four methods put the way from the gaseous precursor to the film too far uphill, by a mean 1.6 to 1.9 eV a molecule (47% to 57% of the mean size). Their spread doesn't show this error, and how it's shared among the steps is unknown.", "That check is of clean faces. Among spectators only two values were checked, water's binding among O on Ru and CO's barrier to burning among O on Rh (with 0.44 of a layer, against the measured 0.5), and the mean absolute error was 0.18 eV (20% of the mean size) in rev-vdW-DF2, 0.33 (37%) in r²SCAN+rVV10, 0.18 (21%) in optB88-vdW and 0.27 (30%) in RPBE. These are too few for a pass.", "A lower arrangement may exist. A fragment that is no step's reactant has seldom had such a start.", "Of 161 random states and tops on covered faces, a search twice as long from another seed found one lower by over 0.1 eV for 29 (18%), by 1.12 eV at most, and only a higher one for 25. It found one for 1 of the 2 that had none.", "In 14 random cases with no spin in the narrower cells, VASP's r²SCAN+rVV10 gave the saddles' heights over their two ends within 0.008 eV of this program's on average (1.0% of their mean size), and 0.04 eV at worst."], "outcome": "The top is a saddle that was converged on DFT's forces, with a negative curvature along its mode. DFT relaxations from its two sides gave the structures before and after it. Those could stop at 0.05 eV/Å, so either may be a shelf and no true minimum.", "top_above_the_reactants_eV": {"covered": {"rev-vdW-DF2": 1.23, "r²SCAN+rVV10": 1.23, "optB88-vdW": 1.34, "RPBE": 1.39, "range": "0.16 eV, 12% of their mean size (0.11 eV without RPBE)"}, "clean": {"rev-vdW-DF2": 1.7, "r²SCAN+rVV10": 1.83, "optB88-vdW": 1.78, "RPBE": 1.85}}, "rise_of_the_top_from_the_clean_face_eV": {"rev-vdW-DF2": 2.94, "r²SCAN+rVV10": 2.77, "optB88-vdW": 2.77, "RPBE": 3.39, "range": "0.62 eV, 21% of their mean size (0.17 eV without RPBE)", "signs": "agree"}, "rates": {"about": "By transition-state theory, at kT/h over the highest in free energy of the top and the two sides, with no tunnelling, diffusion or count of equivalent paths. Where two fragments meet, a constant is per site, and is to be multiplied by both coverages. The adsorbate's atoms vibrate harmonically on a rigid slab, with imaginary modes and those under 50 cm⁻¹ raised to that, which understates the entropy of what is loosely bound. They leave out the layer's own vibrations and the entropy of its arrangements. The products apart have no energy here, so no rise to them is counted.", "°C": [200, 300, 400], "forward": {"rev-vdW-DF2_zero_point_change_to_the_top_eV": -0.22, "rev-vdW-DF2_prefactor_over_the_top_at_300_°C_per_s": "1.2e+13", "log10_rate_constant_per_s": {"rev-vdW-DF2": [2.2, 4.2, 5.6], "r²SCAN+rVV10": [2.3, 4.3, 5.7], "optB88-vdW": [1.1, 3.3, 4.8], "RPBE": [0.6, 2.8, 4.4], "range": [1.7, 1.5, 1.3], "range_without_RPBE": [1.2, 1.0, 0.9]}}}, "in_rev-vdW-DF2": {"apart": {"Ir(CH2CHCHCH2)(Cp)*": "Ir to 3 Ir; C to 1 Ir (×2)", "O*": "O to 3 Ir"}, "along_the_path": {"before": {"eV_against_the_top_on_the_structures_mesh": -0.84, "parting_C7–H8_Å": 1.1, "forming_H8–O22_Å": 1.85, "bonded": "Ir to 3 Ir; C to 1 Ir (×3); O to 3 Ir"}, "top": {"eV_against_the_top_on_the_structures_mesh": 0.0, "parting_C7–H8_Å": 1.43, "forming_H8–O22_Å": 1.18, "bonded": "Ir to 3 Ir; C to 1 Ir (×3); O to 3 Ir"}, "after": {"eV_against_the_top_on_the_structures_mesh": -1.17, "parting_C7–H8_Å": 2.66, "forming_H8–O22_Å": 0.98, "bonded": "Ir to 3 Ir; C to 1 Ir (×3); O to 2 Ir"}}, "at_the_top": {"bonds_to_the_slab_Å": {"Ir1–Ir(s)": [2.63, 2.68, 2.7], "C2–Ir(s)": [2.14], "C7–Ir(s)": [2.01], "C9–Ir(s)": [2.21], "O22–Ir(s)": [2.14, 2.18, 2.31]}, "own_bonds_Å": {"Ir1–C5": 2.21, "C2–C5": 1.5, "C5–C7": 1.45, "C7–C9": 1.47, "Ir1–C12": 2.25, "Ir1–C14": 2.23, "C12–C14": 1.44, "Ir1–C16": 2.2, "C14–C16": 1.43, "Ir1–C18": 2.21, "C16–C18": 1.45, "Ir1–C20": 2.26, "C12–C20": 1.43, "C18–C20": 1.43, "H8–O22": 1.18}, "bader_charge_e": -0.08, "bader_charges_e": {"Ir1": 0.41, "C2": -0.1, "C5": -0.07, "C7": -0.26, "C9": -0.09, "C12": -0.07, "C14": -0.07, "C16": -0.06, "C18": -0.06, "C20": -0.06, "O22": -0.86}, "work_function_eV": {"the_layer_alone": 6.82, "with_it": 5.23}, "wavenumbers_cm-1": "1372i 52 62 74 113 116 135 171 189 224 241 272 312 333 338 381 427 446 483 520 545 546 554 628 684 735 801 808 822 831 863 882 906 917 946 977 979 1001 1005 1032 1040 1045 1048 1069 1097 1103 1150 1186 1241 1308 1326 1339 1363 1394 1395 1403 2942 2945 2993 3015 3022 3141 3144 3154 3158 3167", "to_the_nearest_spectators_Å": ["H17–O(l) 2.41", "H3–O(l) 2.42", "H10–O(l) 2.46"], "structure_Å": "Ir1 0.00 0.00 1.71; C2 2.24 1.72 1.82; H3 3.27 1.94 1.50; H4 1.87 2.51 2.49; C5 2.07 0.35 2.38; H6 2.16 0.24 3.47; C7 2.61 -0.73 1.56; H8 3.83 -0.25 0.99; C9 2.82 -2.16 1.83; H10 3.87 -2.46 1.92; H11 2.20 -2.58 2.64; C12 -0.46 -0.07 3.91; H13 0.29 0.12 4.68; C14 -0.76 -1.34 3.32; H15 -0.30 -2.30 3.57; C16 -1.78 -1.13 2.35; H17 -2.25 -1.91 1.74; C18 -2.10 0.28 2.34; H19 -2.85 0.76 1.72; C20 -1.28 0.93 3.31; H21 -1.27 2.00 3.53; O22 4.80 -0.03 0.35; Ir(s) -0.80 0.06 -0.85; Ir(s) 1.63 -0.79 -0.19; Ir(s) 1.08 1.82 0.03; Ir(s) 2.24 -3.34 0.06; Ir(s) 3.92 -0.32 -1.59; Ir(s) 5.84 1.43 -0.88; Ir(s) 6.36 -1.24 -0.85; O(l) -4.15 -3.33 1.35; O(l) 3.46 3.72 -0.13; O(l) 5.60 -2.87 0.22"}}, "notes": ["Some of the clean face's values are from a cell of another width."], "run_times": ["a search for a fragment's layers with the learned potential PET-MAD (158 atoms): 4,424 s on 16 vCPUs (AMD EPYC).", "anneals by molecular dynamics, and relaxations with a learned potential, and not DFT (134 atoms): 85 s on one shared H100.", "relaxations with a learned potential, and not DFT (134 atoms): 1 s on one shared H100.", "rev-vdW-DF2 relaxation of a slab in our DFT code, 4 runs (134 atoms): 183 to 268 s each on 16 vCPUs (AMD EPYC, Intel Xeon).", "rev-vdW-DF2 single point on a slab in our DFT code, with a search for lower electronic states, 4 runs (134 to 156 atoms): 111 to 935 s each on 16 vCPUs (AMD EPYC, Intel Xeon).", "a search for a fragment's poses with the learned potential PET-MAD (141 atoms): 1,799 s on 16 vCPUs (AMD EPYC).", "a search for a step's saddles with the learned potential PET-MAD, 3 runs (142 to 156 atoms): 1,195 to 3,586 s each on 16 vCPUs (AMD EPYC, Intel Xeon).", "a search for a fragment's poses among spectators with the learned potential PET-MAD (155 atoms): 1,572 s on 16 vCPUs (Intel Xeon).", "rev-vdW-DF2 search for a saddle and its ends in our DFT code, with the learned potential PET-MAD choosing the steps, 3 runs (156 atoms): 2,408 to 4,221 s each on 16 vCPUs (AMD EPYC, Intel Xeon).", "r²SCAN+rVV10 single point on a slab in our DFT code, with a search for lower electronic states, 2 runs (134 to 156 atoms): 317 to 823 s each on 16 vCPUs (AMD EPYC, Intel Xeon).", "optB88-vdW single point on a slab in our DFT code, with a search for lower electronic states, 2 runs (134 to 156 atoms): 164 to 332 s each on 16 vCPUs (Intel Xeon).", "RPBE single point on a slab in our DFT code, with a search for lower electronic states, 2 runs (134 to 156 atoms): 184 to 224 s each on 16 vCPUs (Intel Xeon).", "rev-vdW-DF2 force constants of an adsorbate by finite differences in our DFT code, 4 runs (156 atoms): 1,500 to 4,650 s each on 16 vCPUs (AMD EPYC, Intel Xeon)."]}